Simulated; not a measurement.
{"formula": "Zn2In2S5", "space_group": "R3m", "property": "the gap in a hybrid made for molecules, with unscreened exchange at long range", "method": {"name": "a long-range corrected hybrid, starting from the crystal as relaxed in r²SCAN+rVV10", "program": "dft", "settings": {"hybrid": "CAM-B3LYP"}, "run_in": "CAM-B3LYP", "as_run": ["The DFT code calculated the crystal as relaxed in r²SCAN+rVV10, with no atom moved, in CAM-B3LYP, which has 19% exact exchange at short range and 65% at long range, with parameters fitted to molecules."], "in_general": "CAM-B3LYP (Yanai et al., 2004) and LC-ωPBE (Vydrov and Scuseria, 2006) lack a crystal's screening. Spin–orbit coupling and zero-point motion are left out. Allowing for those, in our tests CAM-B3LYP's gaps were 1 to 3 eV too wide in semiconductors and main-group oxides, and LC-ωPBE's 4 to 5, reaching 5 and 7 with partly filled d shells. CAM-B3LYP was within about 1 eV in alkali halides and alkaline-earth fluorides. The DFT code gives the levels and the moments. Our own scripts find the band edges, taking levels between the k-mesh's points from a like hybrid of shorter range."}, "notes": ["The DFT code calculated the crystal as relaxed in r²SCAN+rVV10, with no atom moved, in CAM-B3LYP, which has 19% exact exchange at short range and 65% at long range, with parameters fitted to molecules."], "values": {"band_gap_by_CAM-B3LYP_in_eV": 3.22}, "structure": {"cell": {"a": 3.864, "c": 45.492}, "sites": [["Zn", "3a", 0, 0, 0], ["Zn", "3a", 0, 0, 0.1691], ["In", "3a", 0, 0, 0.407], ["In", "3a", 0, 0, 0.585], ["S", "3a", 0, 0, 0.0961], ["S", "3a", 0, 0, 0.2233], ["S", "3a", 0, 0, 0.3522], ["S", "3a", 0, 0, 0.4886], ["S", "3a", 0, 0, 0.951]], "relaxed_in": "r²SCAN+rVV10", "starting_structure": "a calculated one from the Materials Project"}, "notes_on_the_results": {"notes": ["Band gap (CAM-B3LYP): 3.22 eV, direct, at Γ. r²SCAN+rVV10's own gap is 0.37 eV, and direct."]}, "run_times": {"this_calculation": ["CAM-B3LYP single point (9 atoms, 100 k-points): 54 s on 16 vCPUs (AMD EPYC).", "The DFT code, double-range-separated hybrid single point with band energies (9 atoms, 100 k-points, bands at 1 k-point): 62 s on 16 vCPUs (AMD EPYC).", "Together these used 31 vCPU-minutes."]}}